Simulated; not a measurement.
{"what": "the C 1s, Si 2p, Mo 3d and O 1s XPS lines at a defect", "defect": "C in place of O", "place": "1.4 Å from the electrode's outer plane at interface 1", "stack": "amorphous SiO₂ between Mo(110) electrodes with 1.8 more O per nm²", "series": ["XPS lines: Impurities in place of O at interface 1, in a stack of amorphous SiO₂ between Mo(110) electrodes with 1.8 more O per nm², by the element", "XPS lines: C in place of O at the interface, for amorphous SiO₂ between electrodes, by the electrode"], "model": "The clean cell has 210 atoms and an area of 112 Å², with sides of 10.3 and 10.9 Å. It repeats the electrode and the oxide with no vacuum, so it's a shorted capacitor with two interfaces, whose outer planes of metal are 19.5 Å apart. The electrode is 5 atomic planes of bcc Mo(110). It has r²SCAN's lattice. The oxide has 2 O atoms beyond its formula for each interface. The learned potential PET-MAD melted the oxide and cooled it over 19 ps to its bulk's density, with springs that kept the electrode whole, the silica fully bonded and the layers from mixing. r²SCAN took the lowest of 2 such stacks, tried 14 local disturbances on it (none of the last round lowered it by over 0.06 eV), and relaxed its atoms and period. It is one model, and a real interface has many structures. A barrier comes from a straight line through the oxide's inner potentials, extended towards the metal, though in a glass they can bend. ", "method": "XPS binding energies by ΔSCF in VASP 6.6.1, with plane waves to 420 eV and PAW potentials, in the meta-GGA r²SCAN, the meta-GGA LAK and the GGA PBEsol, each self-consistent. A binding energy is the total energy with one core electron taken from one atom, less the ground state's, with the atoms held. The valence electrons relax about the hole. The hole is spherical and has no spin, and the other core electrons are frozen, so there are no multiplets, spin–orbit splittings, satellites or widths. The structures were relaxed beforehand in our DFT code's r²SCAN. The runs have the one k-point (¼, ¼, 0), 0.2 eV of Gaussian smearing and no spin. The electron goes to the Fermi level, so the cell stays neutral. The hole's periodic images are removed by this study's own model of a Gaussian charge between grounded plates, with the oxide's calculated optical permittivity. The metal's electrons screen the hole, partly on its own atom, whose gain is counted in the bands within about 1 eV of the Fermi level. Holes are made only in the metal and within about 5.5 Å of it, since in so small a cell a further one and its images can pull the oxide's conduction band down to the Fermi level. The defect has the lowest form that a search found near its site, from starts that were built by rule or proposed by learned potentials. It's named as it was built, and its bonds show what it became. Only a few of the added and near atoms have a hole. Most near ones were picked for a bond to an added atom or for the largest change of their potential in our DFT code, so they aren't typical. The Fermi level sets its charge. Its own images are removed by that model too, with the static permittivity and a charge that is fitted to the far atoms' levels. The PAW files are C, Mo_sv, O and Si_GW. Where mixing didn't settle, a run went on by direct minimisation, and any error from FEXCP is that first try's.", "known_errors": "Against measurements, this study's HSE06 values (r²SCAN's at metals) were off on average by 0.32 eV (28.4%) in 55 shifts of atoms at interfaces or defects (with the right sign in 50 of the 51 of 0.3 eV or more), 0.33 eV (12.1%) in 16 shifts between layers (with the right sign in 16 of the 16 of 0.3 eV or more) and 0.42 eV (42% of a typical shift of 1 eV) in 38 lines counted from another element's or from a metal's Fermi level. Our marks are 25% with nine right signs in ten for each of the first two groups, and 0.5 eV for the third. By those, the first misses. Without GeO₂'s values, whose miss led us to change Ge's PAW file, the first group was 0.29 eV (26.6%) off, and the first misses. 49 more measured values have no calculated one. A measured peak's assignment to a bonding is itself often inferred, and some were measured on another shell, as Ga's and Ge's 3d. Of the shifts in the first two groups, Si's 36 were 0.20 eV (10.8%) off; O's 12 were 0.50 eV (32.1%) off. As a test of the frozen core, HSE06's shifts between gas molecules were set against all-electron ΔSCF in PySCF: C 1s was, on average over 6 shifts, 0.09 eV (2%) off, mostly too large; Si 2p was, on average over 5 shifts, 0.26 eV (12%) too large; Mo 3d was, in one shift, 0.33 eV (7%) too large; O 1s was, on average over 15 shifts, 0.02 eV (1%) off. The oxide's binding energies include this model's interface dipole, and are probably too high: against 18 measurements, such stacks' barriers for electrons in our DFT code's HSE06 were 0.8 eV off on average (25%) with oxidised interfaces and 1.3 eV (42%) with stoichiometric ones, mostly too low. In r²SCAN, in two stacks on Ru, a 4 × 4 mesh of k-points lowered the metal's line by 0.12 to 0.13 eV, which can be most of a metal atom's shift, and six of the oxide's by up to 0.06 eV (6% of a shift of 1 eV). In four stacks, twice the area moved eight of the oxide's lines by −0.07 to +0.12 eV. It raised most those whose hole draws part of an electron into the oxide, as happens where the barrier is low. ", "conventions": "A shift is positive where the binding energy is higher, and counts from a layer's mean line in the clean stack: Si 2p and O 1s from that of the amorphous SiO₂ and Mo 3d from that of the electrode. A mean line is that of the layer's regular inner atoms, with their mean initial state and the mean screening of up to three of them. In the oxide they are those 3 to 5.5 Å from the metal, which screens them more than it would a thick film, and so unevenly that this zero is uncertain by a few tenths of an eV. A shift's initial-state part is that of the core's Kohn–Sham level in the ground state, and its final-state part is the rest, which comes from how the hole is screened. Each binding energy is calculated as a difference from the same line in a gas, and put on an absolute scale by the measured C 1s at 290.91 eV in CH₄ (as given in Huang, J. Chem. Theory Comput., 20, 7990, 2024), Si 2p at 107.3 eV in SiH₄ (as given in Ozaki, arXiv:1607.05544, 2016), Mo 3d₅/₂ at 233.9 eV in Mo(C₅H₅)₂H₂ (as given in Wiebelhaus, Inorg. Chem.) and O 1s at 539.9 eV in H₂O (as given in Huang, J. Chem. Theory Comput., 20, 7990, 2024). A shift uses no measured value. Bader charges are our DFT code's, in r²SCAN, without the hole. Atoms keep their numbers in the clean stack. A depth counts from the plane that divides two layers, which an interface's own atoms can lie on either side of. Added atoms follow the last. A change is an atom's binding energy with the defect, less its own in the clean stack. Places in Å count from the defect's centre, with z across the layers.", "mean_lines_of_the_clean_stack": [{"line": "Mo 3d", "layer": "electrode", "inner_atoms": 16, "of_which_a_hole_counts_in_the_mean": 1, "shift_eV": "the zero", "Mo 3d₅/₂ binding energy from the Fermi level, eV": {"r²SCAN": 228.07, "LAK": 228.12, "PBEsol": 228.13}, "standard_deviation_of_their_initial_state_shifts_in_PBEsol_eV": 0.02}, {"line": "Si 2p", "layer": "amorphous SiO₂", "inner_atoms": 18, "of_which_a_hole_counts_in_the_mean": 3, "shift_eV": "the zero", "standard_deviation_of_their_initial_state_shifts_in_PBEsol_eV": 0.18, "part of the line that is screening by the other layers, in the continuum model, eV": -0.5}, {"line": "O 1s", "layer": "amorphous SiO₂", "inner_atoms": 30, "of_which_a_hole_counts_in_the_mean": 3, "shift_eV": "the zero", "O 1s binding energy from the Fermi level, eV": {"r²SCAN": 532.41, "LAK": 532.46, "PBEsol": 532.4}, "standard_deviation_of_their_initial_state_shifts_in_PBEsol_eV": 0.21, "part of the line that is screening by the other layers, in the continuum model, eV": -0.65}], "the_same_atoms_in_the_clean_stack": [{"atom": "Si175", "place": "3.2 Å into the amorphous SiO₂ from the electrode's outer plane at interface 1", "bonds_angstrom": {"O190": 1.626, "O193": 1.634, "O106": 1.656, "O191": 1.675}, "bader_charge": 3.31, "Si 2p shift, eV": {"LAK": -0.8}, "parts_of_PBEsol's_shift_eV": {"initial_state": -0.16, "final_state": -0.56}, "Si 2p binding energy from the Fermi level, eV": {"r²SCAN": 102.92, "LAK": 103.07, "PBEsol": 102.71}, "its_gain_of_electrons_with_the_hole_in_r²SCAN": 0.02}, {"atom": "Mo72", "place": "in the electrode's outer plane at interface 1", "bonds_angstrom": {"O193": 2.169, "Mo68": 2.56, "Si161": 2.62, "Mo73": 2.67, "Mo79": 2.738, "Mo55": 2.756, "Mo60": 2.775, "Mo76": 2.941, "Mo56": 3.092, "Mo75": 3.182, "Mo77": 3.222, "Mo59": 3.272}, "bader_charge": 0.34, "Mo 3d shift, eV": {"r²SCAN": -0.06, "LAK": -0.08, "PBEsol": -0.05}, "parts_of_PBEsol's_shift_eV": {"initial_state": 0.02, "final_state": -0.07}, "Mo 3d₅/₂ binding energy from the Fermi level, eV": {"r²SCAN": 228.01, "LAK": 228.04, "PBEsol": 228.07}}, {"atom": "O190", "place": "3.3 Å into the amorphous SiO₂ from the electrode's outer plane at interface 1", "bonds_angstrom": {"Si175": 1.626, "Si161": 1.663}, "bond_angles_degrees": [123], "bader_charge": -1.67, "O 1s shift, eV": {"r²SCAN": -0.22, "LAK": -0.24, "PBEsol": -0.22}, "parts_of_PBEsol's_shift_eV": {"initial_state": 0.36, "final_state": -0.58}, "O 1s binding energy from the Fermi level, eV": {"r²SCAN": 532.19, "LAK": 532.22, "PBEsol": 532.19}, "its_gain_of_electrons_with_the_hole_in_r²SCAN": 0.0}], "with_the_defect": [{"place": "1.4 Å outside the electrode's outer plane at interface 1", "new_bonds_angstrom": {"Mo7–O154": 2.28, "Mo11–O122": 2.54, "Mo72–C211": 2.2, "Mo76–C211": 2.09, "Mo79–C211": 2.12, "Si175–C211": 1.85}, "atoms_with_a_hole": [{"atom": "C211", "which": "added", "place": "1.4 Å outside the electrode's outer plane at interface 1", "bonds_angstrom": {"Si175": 1.845, "Mo76": 2.094, "Mo79": 2.121, "Mo72": 2.204}, "bader_charge": -1.84, "C 1s binding energy from the Fermi level, eV": {"r²SCAN": 282.31, "LAK": 282.24, "PBEsol": 282.68}}, {"atom": "Si175", "which": "bonded to the added C", "place": "3.0 Å into the amorphous SiO₂ from the electrode's outer plane at interface 1", "bonds_angstrom": {"O190": 1.653, "O106": 1.675, "O191": 1.709, "C211": 1.845}, "bader_charge": 3.19, "parts_of_PBEsol's_shift_eV": {"initial_state": -0.54, "final_state": -1.03}, "Si 2p binding energy from the Fermi level, eV": {"r²SCAN": 102.0, "LAK": 102.13, "PBEsol": 101.86}, "its_gain_of_electrons_with_the_hole_in_r²SCAN": 0.03, "change_eV": {"r²SCAN": -0.92, "LAK": -0.94, "PBEsol": -0.85}, "parts_of_PBEsol's_change_eV": {"initial_state": -0.37, "final_state": -0.48}}, {"atom": "Mo72", "which": "bonded to the added C", "place": "in the electrode's outer plane at interface 1", "bonds_angstrom": {"C211": 2.204, "Si161": 2.579, "Mo68": 2.582, "Mo73": 2.657, "Mo60": 2.698, "Mo55": 2.73, "Mo56": 3.015, "Mo77": 3.169, "Mo75": 3.184, "Mo59": 3.195}, "bader_charge": 0.34, "Mo 3d shift, eV": {"r²SCAN": -0.3, "LAK": -0.3, "PBEsol": -0.3}, "parts_of_PBEsol's_shift_eV": {"initial_state": -0.28, "final_state": -0.02}, "Mo 3d₅/₂ binding energy from the Fermi level, eV": {"r²SCAN": 227.77, "LAK": 227.82, "PBEsol": 227.83}, "change_eV": {"r²SCAN": -0.24, "LAK": -0.22, "PBEsol": -0.25}, "parts_of_PBEsol's_change_eV": {"initial_state": -0.3, "final_state": 0.05}}, {"atom": "O190", "which": "2.9 Å from the defect's centre", "place": "3.3 Å into the amorphous SiO₂ from the electrode's outer plane at interface 1", "bonds_angstrom": {"Si161": 1.65, "Si175": 1.653}, "bond_angles_degrees": [123], "bader_charge": -1.68, "O 1s shift, eV": {"LAK": -0.79, "PBEsol": -0.75}, "parts_of_PBEsol's_shift_eV": {"initial_state": 0.02}, "O 1s binding energy from the Fermi level, eV": {"r²SCAN": 531.63, "LAK": 531.66, "PBEsol": 531.66}, "its_gain_of_electrons_with_the_hole_in_r²SCAN": -0.01, "change_eV": {"r²SCAN": -0.55, "LAK": -0.55, "PBEsol": -0.53}, "parts_of_PBEsol's_change_eV": {"initial_state": -0.33, "final_state": -0.2}}], "near_atoms_angstrom": {"C211": [0.0, 0.0, 0.0], "Si175": [0.18, 0.89, 1.61], "Mo76": [-0.71, -1.48, -1.3], "Mo79": [1.56, 0.57, -1.31], "Mo72": [-1.11, 1.29, -1.4], "O191": [1.8, 1.39, 1.77], "O190": [-0.97, 2.05, 1.85], "O106": [0.37, 0.07, 3.06], "Mo80": [1.97, -2.22, -1.36], "Si161": [-1.99, 2.58, 0.65], "Mo59": [0.44, -0.54, -3.52], "Si150": [2.01, 0.29, 3.01], "O152": [2.53, -1.14, 2.47], "Mo77": [-3.3, -0.99, -1.47], "Mo75": [1.39, 3.26, -1.45], "O165": [3.51, -2.0, 0.16], "Mo60": [-2.21, 0.12, -3.57]}, "PBEsol's initial-state changes of the near atoms' lines, with no hole, eV": {"Si175 2p": -0.37, "Mo76 3d": 0.15, "Mo79 3d": -0.08, "Mo72 3d": -0.3, "O191 1s": -0.25, "O190 1s": -0.33, "O106 1s": -0.32, "Mo80 3d": 0.09, "Si161 2p": -0.14, "Mo59 3d": 0.02, "Si150 2p": -0.3, "O152 1s": -0.23, "Mo77 3d": -0.02, "Mo75 3d": 0.04, "O165 1s": -0.07, "Mo60 3d": 0.0}}], "agreement_of_the_functionals_on_the_changes": {"margin": 0.1, "all methods": {"on_each_atom's_sign": {"agree": 3, "disagree": 0}, "on_each_pair's_order": {"agree": 3, "disagree": 0}}, "LAK against r²SCAN": {"on_each_atom's_sign": {"agree": 3, "disagree": 0}, "on_each_pair's_order": {"agree": 3, "disagree": 0}, "mean_difference": 0.0, "mean_absolute_difference_as_percent_of_the_mean_size": 2.3, "mean_absolute_difference_in_changes_between_atoms_as_percent_of_their_mean_size": 5.9}, "PBEsol against r²SCAN": {"on_each_atom's_sign": {"agree": 3, "disagree": 0}, "on_each_pair's_order": {"agree": 3, "disagree": 0}, "mean_difference": 0.0267, "mean_absolute_difference_as_percent_of_the_mean_size": 5.8, "mean_absolute_difference_in_changes_between_atoms_as_percent_of_their_mean_size": 11.8}}, "median minutes for one hole on 32 CPUs, with each functional starting from the last one's orbitals": {"PBEsol": 9.2, "r²SCAN": 5.4, "LAK": 5.2}, "run_times": ["single points of the ground state in VASP, in PBEsol, then r²SCAN, then LAK, 2 runs (210 atoms): 1,301 to 1,688 s each on 32 vCPUs (AMD EPYC, Intel Xeon).", "single points with a core hole in VASP, in PBEsol, then r²SCAN, then LAK, 14 runs (210 atoms): 772 to 1,645 s each on 32 vCPUs (AMD EPYC, Intel Xeon)."]}